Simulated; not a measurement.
{"formula": "CsSb(AsO4)2", "space_group": "P-3", "property": "band gap", "method": {"name": "HSE06, without phonons or spin–orbit coupling, but for the values that name the coupling", "program": "dft", "known_error": "In our tests on crystals other than halides to which it gave 4 to 6 eV, HSE06 missed 14 measured band gaps by 0.4 eV on average, nearly always too narrow, and 28 edges of absorption by as much, either way."}, "notes": ["HSE06's band edges were sought on its k-mesh, at points where the ground state's bands lie at or near their edges, and where its own levels pointed to a narrower gap. So a place that symmetry doesn't fix is usually taken from those bands, and is only rough.", "The change that spin–orbit coupling makes to the gap is from HSE06 made self-consistent with it.", "Coordinates of k are in the reciprocal axes of the conventional cell."], "structure": {"cell": {"a": 4.992, "c": 9.472}, "sites": [["Cs", "1a", 0, 0, 0], ["Sb", "1b", 0, 0, 0.5], ["As", "2d", "1/3", "2/3", 0.3108], ["O", "2d", "1/3", "2/3", 0.139], ["O", "6g", 0.0304, 0.3322, 0.3766]], "relaxed_in": "r²SCAN", "starting_structure": "a calculated one, made by putting other elements into a structure from the Materials Project or the Crystallography Open Database and relaxing it with the learned potential PET-OMat"}, "values": {"band_gap_eV": 4.44, "gap_type": "indirect", "valence_top_at": "A", "conduction_bottom_at": "Γ", "least_direct_gap_eV": 4.6, "least_direct_gap_at": "near k = (0, 0, 0.22)", "band_gap_with_spin_orbit_eV": 4.41, "least_direct_gap_with_spin_orbit_eV": 4.58}, "ground_state": {"method": "r²SCAN", "program": "dft", "energy_above_hull_meV_per_atom": 0, "band_gap_eV": 3.31, "band_gap_with_spin_orbit_eV": 3.29, "magnetic_order": "none"}, "run_times": {"this_property": ["HSE06 single point with band energies, 2 runs (12 atoms, 32 k-points): 7 s (bands at 1 k-point) and 14 s (bands at 2 k-points) on 16 vCPUs (AMD EPYC).", "HSE06+SOC single point with band energies (12 atoms, 32 k-points, bands at 1 k-point): 46 s on 16 vCPUs (AMD EPYC).", "Together these used 18 vCPU-minutes."]}}